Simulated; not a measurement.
{"formula": "EuOI", "space_group": "P4/nmm", "property": "magnetic ground state among collinear orders", "method": {"name": "r²SCAN+rVV10", "program": "dft", "known_error": "On compounds whose moments are Eu's in our tests, it told rightly whether a magnet has a net moment or is an antiferromagnet in 40 of 65, gave a net moment to 25 of the 51 antiferromagnets, and gave moments to all 6 that have no magnetic order. Its competing phases and elements may have used one too. Put on one zero, their energies agreed within 0.13 meV per atom in nine of ten, but about one magnetic run in fifty ended in another state."}, "notes": ["The moments are spins alone, and a site's is that within a sphere whose radius is about 0.4 of its atom's shortest bond.", "The values with spin–orbit coupling rest on a further run, with no atom moved and the spins started along c. All the others leave it out.", "The polarisation is averaged over about 0.1 eV.", "r²SCAN can make the volume of a compound of divalent Eu 5% too small. It also binds trivalent Eu too weakly, by about 0.6 eV for each Eu atom beyond its usual error, in our test against measurement."], "caution": "Some of these results are doubtful; see the notes after them.", "structure": {"origin_choice": 2, "cell": {"a": 3.98, "c": 9.267}, "sites": [["Eu", "2c", 0.25, 0.25, 0.1236], ["O", "2a", 0.75, 0.25, 0], ["I", "2c", 0.25, 0.25, 0.6694]], "relaxed_in": "r²SCAN+rVV10", "starting_structure": "a measured one from the Crystallography Open Database"}, "values": {"magnetic_order": "ferromagnetic", "kind_of_order_is_decided_in_this_method": true, "net_moment_μB_per_formula_unit": 6.0, "magnetisation_T": 0.95, "site_moments_μB": {"Eu": 6.04, "O": -0.14, "I": -0.1}, "spin_polarisation_at_fermi_level_percent": 97, "whole_band_gap_of_the_insulating_spin_eV": 3.92, "with_spin_orbit": {"sizes_of_spin_moments_μB": {"Eu": 6.02}, "net_spin_moment_μB_per_formula_unit": 6.02}, "without_it_on_the_same_k_points": {"sizes_of_spin_moments_μB": {"Eu": 6.04}, "net_spin_moment_μB_per_formula_unit": 6.0}, "list_of_orders": [{"order": "parallel spins", "energy_meV_per_magnetic_atom": 0}, {"order": "spins opposed in 1/4 of the Eu–Eu pairs at 3.63 Å and 3/4 at 7.51 Å", "energy_meV_per_magnetic_atom": 12.1}, {"order": "spins opposed in all of the Eu–Eu pairs at 3.63 Å and none at 7.51 Å", "energy_meV_per_magnetic_atom": 21}, {"order": "spins opposed in all of the Eu–Eu pairs at 3.63 Å and all at 7.51 Å", "energy_meV_per_magnetic_atom": 22}]}, "ground_state": {"method": "r²SCAN+rVV10", "program": "dft", "energy_above_hull_meV_per_atom": 0}, "notes_on_the_results": {"notes": ["Spin–orbit coupling's changes are from two runs, with it and without it. The run without it is a repeat on version 0.2.0, since a first one ended in another state. The run without it has the ground state's energy to within 3 meV per atom, and no repeat with it ended clearly lower, though a few starts can't rule out a lower state. The first runs, with the coupling and without it, were on the DFT code, and the repeats on 0.2.0.", "By their coarse meshes of k-points, the list's energies can be several meV off.", "Its Eu has a moment of about 6 μB, which marks it as trivalent, or nearly so. The real trivalent ion has no moment in its ground state, since its orbital moment, which is left out here, cancels its spin. r²SCAN+rVV10 also puts its one empty majority-spin 4f level at or just above the Fermi level, which closes any real gap or makes it far too narrow.", "This is the lowest state found from 12 collinear starts. The list's distances and energies, per Eu, are from rougher runs with fewer k-points, on the structure relaxed from parallel spins. An order that turns over less often, as with two layers up and two down, lies closer to parallel spins, at +12.1 meV per Eu in the rougher runs, but isn't counted as the best other state. The list leaves out further states, from +22 up.", "It is a half-metal, with its gap in the minority spin. r²SCAN puts europium's filled 4f states too high, which often closes a gap, and then makes its magnetic order and spin polarisation unreliable. In that functional the crystal's electrons nearly fill whole bands, so the real one may well be a semiconductor.", "r²SCAN+rVV10 can choose the wrong magnetic order in a metal."]}}